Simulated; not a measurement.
{"formula": "Sc15C19", "space_group": "P4/mnc", "property": "Bader charges", "method": {"name": "r²SCAN, with Bader's analysis of the density", "program": "our DFT code", "known_error": "In our tests on over 100 crystals, our DFT code's and VASP's mean charges of an element differed by 0.01 e in the median, and by about 0.3 e at most, in perchlorates, where our DFT code's match a calculation with all the electrons."}, "notes": ["Sites are numbered by element in the order of the structure's list, and are given only where an element's atoms differ by 0.05 e or more.", "A Bader charge is not an oxidation state: in a salt it's usually smaller, and in an alloy it also counts how the atoms share the space.", "Our own script averages the atoms' charges, and gives any maximum of the density on a bond between two like atoms of a non-metal or metalloid to those atoms.", "Electrons between the atoms, as in an electride, count as an atom's unless the density has a maximum there."], "structure": {"cell": {"a": 7.541, "c": 14.583}, "sites": [["Sc", "2a", 0, 0, 0], ["Sc", "4e", 0, 0, 0.3334], ["Sc", "8h", 0.2042, 0.4078, 0], ["Sc", "16i", 0.0983, 0.7165, 0.1463], ["C", "2b", 0, 0, 0.5], ["C", "4e", 0, 0, 0.1611], ["C", "8g", 0.3494, 0.8494, 0.25], ["C", "8h", 0.1032, 0.698, 0], ["C", "16i", 0.0942, 0.3029, 0.333]], "relaxed_in": "r²SCAN", "starting_structure": "a calculated one from the Materials Project"}, "values": {"mean_charges_e": {"Sc": 1.73, "C": -1.36}, "charges_of_unlike_sites_e": {"Sc1": 1.74, "Sc2": 1.8, "Sc3": 1.77, "Sc4": 1.69, "C1": -2.08, "C2": -2.12, "C3": -1.14, "C4": -2.06, "C5": -0.85}, "mean_basin_volumes_Å3": {"Sc": 9.8, "C": 14.1}}, "ground_state": {"method": "r²SCAN", "program": "our DFT code", "energy_above_hull_meV_per_atom": 0, "magnetic_order": "none"}, "run_times": {"this_property": ["Our DFT code, r²SCAN single point with Bader charges (68 atoms, 128 k-points): 85 s on 16 vCPUs (Intel Xeon)."]}}